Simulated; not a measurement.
{"formula": "LaYTeO6", "space_group": "P-31c", "property": "orbital make-up of the electronic states", "method": {"name": "r²SCAN, with Löwdin's projections of the states", "program": "our DFT code", "known_error": "In our tests on 61 crystals, our DFT code and VASP agreed within 0.05 eV on a centre and 1 point on a share nine times in ten, but another choice of orbitals often changes a share by 10 to 60% of itself, and typically moves a centre by 0.1 eV, or by 0.3 for an early metal's d and 0.7 for a metal's p."}, "notes": ["Our DFT code projects the states on free atoms' orbitals, made orthogonal by Löwdin's method, and our own script averages over energy, so counts and shares are approximate.", "A shell's centre is the mean energy of the middle 80% of its filled states, over all its element's atoms, and its marks are the means around their 10% and 90% points. Its count includes its share of the bonds, so a formally empty shell has one too.", "What a shell has below the lowest energy that is counted, as in the 2s bands of N, O and F, is left out, so its count can be short.", "Energies are from the valence-band top, and states are counted down to −12 eV, or −17 for Te 5s. A shell may have gaps between its marks, so its centre is a mean and needn't be a level. Weight in a distant band can pull a mark far out, and the centre too.", "The shares of the highest filled and the lowest empty state are means over any states that are degenerate with them. Those within 0.3 eV can differ, since a flatter band nearby can outweigh that state.", "The rest of the states lies in shells that aren't named, such as most elements' outer s, or in no orbital, as between the atoms. Most metals' empty p shells aren't projected on, so their neighbours' counts and shares take in part of that weight.", "The d shells of La and Y are wide enough to take in part of the neighbours' states, so their weight in the filled states can be too high.", "The f shell of La is empty in the free atom, so its count is mixed in from other states, and its weight in the filled states depends much on the projection.", "r²SCAN puts the empty f levels of La too low, so their share of the lowest empty states can be too high.", "These states are calculated without spin–orbit coupling, which would split Te 5p.", "The remaining notes are on the crystal's structure and ground state.", "The gap in r²SCAN is typically 20 to 30% too narrow, by our tests."], "values": {"filled_shells": {"La 5d": {"electrons_per_atom": 1.0, "centre_eV": -2.41, "lower_mark_eV": -5.1, "upper_mark_eV": -0.8}, "La 4f": {"electrons_per_atom": 0.2, "centre_eV": -1.35, "lower_mark_eV": -3.8, "upper_mark_eV": -0.4}, "Y 4d": {"electrons_per_atom": 1.1, "centre_eV": -2.29, "lower_mark_eV": -4.8, "upper_mark_eV": -0.7}, "Te 5s": {"electrons_per_atom": 0.7, "centre_eV": -8.57, "lower_mark_eV": -9.9, "upper_mark_eV": -8.4}, "Te 5p": {"electrons_per_atom": 1.2, "centre_eV": -4.73, "lower_mark_eV": -5.0, "upper_mark_eV": -4.4}, "O 2p": {"electrons_per_atom": 4.9, "centre_eV": -1.75, "lower_mark_eV": -4.5, "upper_mark_eV": -0.3}}, "shares_within_0.3_eV_of_the_valence_band_top_percent": {"O 2p": 95, "La 5d": 1, "Y 4d": 1, "La 4f": 1, "the rest": 2}, "shares_within_0.3_eV_of_the_conduction_band_bottom_percent": {"O 2p": 28, "Te 5s": 28, "La 5d": 16, "Y 4d": 12, "La 4f": 7, "the rest": 9}, "shares_of_the_highest_filled_state_percent": {"O 2p": 97, "La 4f": 1, "the rest": 2}, "shares_of_the_lowest_empty_state_percent": {"Te 5s": 29, "La 5d": 28, "O 2p": 27, "Y 4d": 10, "the rest": 5}}, "structure": {"cell": {"a": 5.582, "c": 9.959}, "sites": [["La", "2b", 0, 0, 0], ["Y", "2c", "1/3", "2/3", 0.25], ["Te", "2d", "2/3", "1/3", 0.25], ["O", "12i", 0.0439, 0.3835, 0.6406]], "relaxed_in": "r²SCAN", "starting_structure": "a calculated one from the Alexandria database"}, "ground_state": {"method": "r²SCAN", "program": "our DFT code", "energy_above_hull_meV_per_atom": 81, "magnetic_order": "none"}, "run_times": {"this_property": ["Our DFT code, r²SCAN single point with density of states (18 atoms, 75 k-points, 864-point k-mesh for the density of states): 22 s on 16 vCPUs (AMD EPYC)."]}}